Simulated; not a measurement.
{"material": "amorphous SiO₂/largely crystalline HfO₂ with an oxide layer of 50% Dy and 50% Ti", "family": "dipole layers between amorphous silica and largely crystalline hafnia", "design": {"dopant": "Dy", "codopant": "Ti", "share": 50}, "added_cations_1e14_per_cm2": {"Dy": 3.63, "Ti": 3.63}, "method": "Learned potentials made this structure. NEP89 quenched the two films, and PET-MAD relaxed them, and then, with every mass set to 25 u, melted the middle of the stack at 5000 K, held it at 3200 K for 4.5 ps, cooled it to 1400 K in 9 ps and then to 100 K, and relaxed it. r²SCAN in our DFT code at 500 eV (PAW, Γ point, dipole correction) then relaxed it for up to 12 steps, towards 0.12 eV/Å. Atoms tagged 0 stayed where the potentials put them, and those tagged 2 moved as one body. The undoped stacks' and crystalline oxides' values were calculated beforehand in our DFT code, with the same PAW files. A threshold shift is the vacuum step of a blank, which is the same stack with a layer of HfO₂, less this stack's. The learned potential is poor for open 4f shells, so it melted Y in place of Dy, and only the DFT relaxation tells the two apart. There Dy is trivalent, with its 4f electrons held in the core, so their levels are left out of the gap.", "check_against_measurements": "This method missed its check: for six elements, differences between mean shifts were 0.32 V off, where 0.25 was allowed and predicting no change gives 0.44. That supports a large change's direction, and not its size. The other quantities are unchecked. Measured with Dy alone, in other stacks: about −0.25 V from a 1 nm cap, of which an unknown share reached the interface (Van Elshocht et al., Journal of Vacuum Science and Technology B 27, 209, 2009). Measured with Ti alone, in other stacks: about +0.25 V for 1 nm of its oxide (Maeng et al., Applied Physics Letters 96, 082905, 2010).", "limits": "There is no silicon channel, gate metal or fixed charge, and the layer was put at the interface by hand. The potentials have no explicit long-range electrostatics. PET-MAD's energies favour large dipoles more than r²SCAN's do, so it probably exaggerates differences between layers. The slab's free faces can set its gap. The melt's height is fixed by an assumed volume for each oxide, which the added thickness mostly repeats.", "note": "This is one small glass. Its step scatters from glass to glass by 0.6 to 1.2 V, depending on the layer, so only the mean of many is a prediction. A state's shares are as our DFT code divides it among the atoms, and another division would give other shares.", "caution": "Some of these results are doubtful; see the notes after them.", "zero_of_the_shifts": "The blank only adds HfO₂ to HfO₂, which should shift nothing, yet its vacuum step lies 0.26 ± 0.05 V from that of the stack with no layer, for an unknown cause. So the zero of these shifts is unsure by about that much, and those from the blank were mostly more negative than the measured ones. This layer's mean shift is negative from the blank and positive from the stack with no layer, so the calculation doesn't show which way it moves a threshold.", "threshold_shift_of_all_cells_V": {"mean": -0.219, "standard_error": 0.068, "cells": 127, "mean_from_the_stack_with_no_layer": 0.053}, "r2SCAN": {"vacuum_step_hafnia_less_silica_eV": -1.902, "slab_gap_eV": 3.662, "highest_filled_state_shares": {"O": 0.95, "Si": 0.03, "Hf": 0.0, "Ti": 0.0, "Dy": 0.01}, "lowest_empty_state_shares": {"O": 0.19, "Si": 0.0, "Hf": 0.03, "Ti": 0.76, "Dy": 0.01}, "threshold_shift_V": 0.474, "largest_force_left_eV_per_angstrom": 0.12, "dopants": {"Dy": {"effective_coordination_number": 5.76, "oxygen_bond_angstrom": 2.284, "share_of_its_oxygens_on_Si": 0.39, "share_of_its_oxygens_on_Hf": 0.57}, "Ti": {"effective_coordination_number": 3.77, "oxygen_bond_angstrom": 1.837, "share_of_its_oxygens_on_Si": 0.31, "share_of_its_oxygens_on_Hf": 0.5}}, "Si_O_Si_bridges": 42, "oxygens_on_one_Si": 12, "O_O_bonds": 0}, "structure_from_the_learned_potentials": {"cell_angstrom": [10.5, 10.5, 29.0], "elements": "O Si Si Si O O O Si O O O Si Si O Si O Si Si Si O Si O O Si O O O Si Si O O O O O Si O O Si O O Si O O O O Si O O Si O O O O Si O Si O O O Si Si O O Si O O O O O O O O O O O O O O O Hf O O O Hf O O O Hf O O Hf O Hf O O O O Hf O O O Hf O O Hf O O Hf Hf Hf O O O Hf O Hf O O O O O Hf Hf Hf Hf O O O Hf Hf O O Hf O O O Hf Hf Hf O Hf O O O O O O O O Ti O Dy O Ti Dy O Ti O O O O Ti O Dy O Dy", "tags": "0011110000011011100100011010011000111010011111001101010011111000110111101221211111121212122121112112222112212112212122121212211112221222112122211111111111111111111111", "positions_angstrom": [[3.377, 3.662, 5.854], [4.443, 4.417, 6.838], [7.118, 6.51, 9.046], [2.264, 9.501, 14.98], [7.891, 6.763, 12.459], [2.156, 7.089, 12.147], [4.053, 10.207, 8.302], [3.452, 9.07, 7.3], [10.32, 10.194, 5.667], [0.429, 7.787, 6.95], [9.6, 4.135, 7.165], [2.961, 10.308, 12.071], [4.791, 0.129, 9.663], [0.727, 4.237, 5.21], [3.791, 7.464, 16.53], [4.548, 1.727, 9.676], [1.111, 8.039, 11.355], [1.226, 7.245, 8.299], [0.24, 4.218, 8.284], [9.543, 4.294, 14.161], [5.361, 7.169, 6.782], [0.87, 9.965, 8.122], [9.397, 2.346, 5.176], [8.529, 7.801, 11.449], [0.725, 1.333, 9.982], [4.699, 8.564, 6.395], [7.485, 1.442, 10.971], [9.644, 3.925, 5.578], [10.428, 0.563, 8.797], [2.978, 1.439, 12.172], [9.045, 10.464, 9.402], [4.219, 6.012, 6.715], [7.773, 5.666, 7.81], [6.551, 6.678, 5.79], [0.943, 2.822, 10.588], [5.437, 5.665, 12.739], [10.357, 3.723, 9.755], [0.819, 9.331, 6.622], [2.525, 10.478, 16.269], [2.749, 7.837, 8.137], [1.814, 3.294, 6.056], [8.254, 7.311, 9.869], [3.12, 9.803, 13.628], [1.632, 9.603, 11.498], [6.219, 2.148, 13.246], [10.19, 2.967, 13.448], [6.019, 4.172, 6.445], [0.948, 5.666, 8.395], [7.718, 10.462, 10.338], [6.351, 10.239, 9.489], [9.992, 1.498, 7.544], [2.937, 6.996, 17.859], [1.41, 1.772, 5.646], [3.966, 3.213, 9.776], [2.364, 9.515, 6.171], [7.235, 5.285, 6.3], [0.626, 3.063, 12.146], [2.436, 3.349, 10.27], [0.858, 7.757, 9.774], [7.51, 2.39, 12.261], [6.049, 4.868, 11.495], [4.112, 3.984, 8.362], [5.928, 7.349, 8.31], [10.37, 1.303, 5.962], [6.314, 5.568, 10.086], [8.906, 2.065, 13.003], [1.483, 3.366, 7.654], [7.872, 9.315, 11.46], [4.199, 9.969, 11.042], [7.364, 3.966, 11.877], [4.812, 3.765, 11.116], [8.346, 4.826, 5.184], [8.573, 1.459, 20.158], [3.346, 5.359, 22.006], [10.345, 0.108, 22.003], [8.759, 3.918, 19.54], [6.845, 7.886, 21.816], [2.769, 1.7, 18.065], [6.119, 0.146, 15.964], [3.241, 7.947, 19.737], [1.686, 6.59, 20.11], [1.536, 1.355, 20.179], [1.416, 9.117, 19.998], [10.346, 3.885, 23.392], [2.722, 4.435, 16.628], [8.594, 2.591, 23.763], [6.181, 4.187, 15.45], [1.596, 1.221, 22.286], [0.67, 9.429, 14.775], [5.095, 7.843, 23.771], [3.346, 3.883, 23.388], [8.572, 4.884, 16.459], [5.097, 1.22, 22.286], [4.854, 2.543, 16.879], [1.427, 3.897, 19.804], [6.742, 7.863, 15.007], [3.344, 2.632, 21.802], [8.418, 0.191, 18.395], [5.07, 1.841, 20.004], [1.599, 5.031, 23.822], [3.346, 0.105, 22.0], [8.596, 6.477, 22.303], [1.595, 2.591, 23.756], [8.536, 6.673, 20.148], [1.7, 5.159, 18.253], [8.596, 10.288, 23.82], [10.346, 5.361, 22.01], [6.96, 8.032, 19.673], [10.345, 9.14, 23.398], [1.624, 10.457, 18.476], [0.255, 3.556, 17.529], [5.096, 2.59, 23.758], [10.338, 2.636, 21.804], [8.372, 5.528, 18.296], [5.096, 5.03, 23.821], [10.414, 7.825, 19.596], [10.337, 7.887, 21.817], [8.593, 7.844, 23.778], [0.432, 8.816, 17.698], [6.844, 2.634, 21.803], [4.502, 6.199, 15.837], [8.595, 1.224, 22.288], [6.951, 2.853, 19.647], [5.098, 6.472, 22.299], [6.847, 3.883, 23.391], [8.833, 9.152, 19.645], [6.547, 9.7, 18.679], [8.294, 2.244, 15.825], [6.282, 2.144, 15.367], [3.346, 9.139, 23.395], [6.848, 5.359, 22.008], [1.597, 10.286, 23.816], [10.363, 2.622, 19.534], [5.095, 10.286, 23.817], [1.593, 7.844, 23.77], [8.598, 5.032, 23.824], [4.909, 4.53, 17.046], [3.202, 2.762, 19.727], [6.846, 9.138, 23.397], [6.47, 4.489, 18.486], [1.596, 6.473, 22.3], [6.847, 0.106, 22.003], [3.343, 7.884, 21.814], [7.248, 7.196, 17.854], [10.373, 6.2, 18.289], [8.5, 9.603, 16.633], [5.111, 7.185, 20.091], [4.831, 8.591, 16.973], [10.083, 7.964, 11.885], [6.666, 8.841, 16.377], [3.132, 4.029, 13.537], [2.481, 2.39, 15.892], [9.451, 7.193, 15.425], [10.026, 8.671, 16.019], [3.51, 6.175, 13.557], [7.05, 1.665, 18.105], [9.584, 3.441, 15.979], [3.525, 9.753, 18.974], [0.491, 2.434, 14.789], [2.776, 7.945, 15.329], [4.182, 1.866, 14.583], [4.095, 2.654, 12.996], [3.756, 4.468, 18.909], [7.792, 5.95, 14.423], [10.31, 1.005, 18.22], [4.919, 0.484, 17.843]]}, "structure_after_r2SCAN": {"cell_angstrom": [10.5, 10.5, 29.0], "elements": "O Si Si Si O O O Si O O O Si Si O Si O Si Si Si O Si O O Si O O O Si Si O O O O O Si O O Si O O Si O O O O Si O O Si O O O O Si O Si O O O Si Si O O Si O O O O O O O O O O O O O O O Hf O O O Hf O O O Hf O O Hf O Hf O O O O Hf O O O Hf O O Hf O O Hf Hf Hf O O O Hf O Hf O O O O O Hf Hf Hf Hf O O O Hf Hf O O Hf O O O Hf Hf Hf O Hf O O O O O O O O Ti O Dy O Ti Dy O Ti O O O O Ti O Dy O Dy", "tags": "0011110000011011100100011010011000111010011111001101010011111000110111101221211111121212122121112112222112212112212122121212211112221222112122211111111111111111111111", "positions_angstrom": [[3.377, 3.662, 5.854], [4.443, 4.417, 6.838], [7.116, 6.514, 9.033], [2.046, 9.447, 14.812], [7.775, 6.759, 12.355], [2.084, 7.052, 12.095], [4.053, 10.207, 8.302], [3.452, 9.07, 7.3], [10.32, 10.194, 5.667], [0.429, 7.787, 6.95], [9.6, 4.135, 7.165], [2.895, 10.282, 11.99], [4.792, 0.113, 9.657], [0.727, 4.237, 5.21], [3.504, 7.419, 16.369], [4.538, 1.712, 9.686], [1.044, 8.014, 11.32], [1.226, 7.245, 8.299], [0.24, 4.218, 8.284], [9.393, 4.282, 14.022], [5.361, 7.169, 6.782], [0.87, 9.965, 8.122], [9.397, 2.346, 5.176], [8.484, 7.813, 11.414], [0.733, 1.333, 9.974], [4.699, 8.564, 6.395], [7.385, 1.45, 10.898], [9.644, 3.925, 5.578], [10.428, 0.563, 8.797], [2.883, 1.411, 12.065], [9.041, 10.477, 9.408], [4.219, 6.012, 6.715], [7.773, 5.666, 7.81], [6.551, 6.678, 5.79], [0.933, 2.825, 10.562], [5.38, 5.627, 12.721], [10.332, 3.715, 9.743], [0.819, 9.331, 6.622], [2.3, 10.417, 16.109], [2.749, 7.837, 8.137], [1.814, 3.294, 6.056], [8.233, 7.354, 9.83], [3.002, 9.785, 13.545], [1.579, 9.57, 11.411], [6.159, 2.095, 13.199], [10.086, 2.966, 13.345], [6.019, 4.172, 6.445], [0.948, 5.666, 8.395], [7.7, 10.463, 10.315], [6.339, 10.189, 9.474], [9.992, 1.498, 7.544], [2.618, 6.955, 17.666], [1.41, 1.772, 5.646], [3.947, 3.196, 9.752], [2.364, 9.515, 6.171], [7.235, 5.285, 6.3], [0.599, 3.085, 12.113], [2.421, 3.365, 10.246], [0.792, 7.752, 9.747], [7.434, 2.361, 12.21], [6.011, 4.862, 11.457], [4.112, 3.984, 8.362], [5.928, 7.349, 8.31], [10.37, 1.303, 5.962], [6.308, 5.557, 10.06], [8.858, 2.017, 12.876], [1.483, 3.366, 7.654], [7.867, 9.344, 11.465], [4.179, 9.948, 11.023], [7.304, 3.955, 11.891], [4.782, 3.762, 11.086], [8.346, 4.826, 5.184], [8.223, 1.413, 19.926], [3.007, 5.331, 21.784], [10.006, 0.08, 21.781], [8.433, 3.87, 19.328], [6.506, 7.859, 21.594], [2.449, 1.666, 17.849], [5.873, 0.061, 15.801], [2.911, 7.916, 19.527], [1.354, 6.559, 19.901], [1.216, 1.32, 19.964], [1.083, 9.088, 19.779], [10.007, 3.857, 23.17], [2.423, 4.392, 16.451], [8.255, 2.564, 23.541], [5.935, 4.116, 15.333], [1.256, 1.194, 22.064], [0.461, 9.414, 14.553], [4.756, 7.816, 23.549], [3.007, 3.856, 23.166], [8.306, 4.853, 16.268], [4.758, 1.193, 22.064], [4.543, 2.496, 16.716], [1.123, 3.858, 19.626], [6.433, 7.759, 14.822], [3.005, 2.605, 21.58], [8.104, 0.158, 18.153], [4.753, 1.785, 19.782], [1.26, 5.004, 23.6], [3.006, 0.078, 21.778], [8.257, 6.449, 22.081], [1.256, 2.563, 23.534], [8.202, 6.64, 19.932], [1.388, 5.115, 18.071], [8.257, 10.26, 23.598], [10.007, 5.333, 21.788], [6.631, 8.006, 19.455], [10.006, 9.113, 23.176], [1.303, 10.424, 18.251], [-0.049, 3.551, 17.402], [4.757, 2.562, 23.536], [9.999, 2.609, 21.582], [8.067, 5.488, 18.103], [4.757, 5.003, 23.599], [10.092, 7.799, 19.368], [9.998, 7.86, 21.595], [8.254, 7.817, 23.556], [0.14, 8.782, 17.462], [6.505, 2.607, 21.581], [4.245, 6.154, 15.705], [8.256, 1.196, 22.066], [6.626, 2.793, 19.419], [4.759, 6.445, 22.077], [6.508, 3.856, 23.169], [8.518, 9.113, 19.395], [6.235, 9.694, 18.504], [8.134, 2.178, 15.667], [6.106, 2.078, 15.319], [3.007, 9.112, 23.173], [6.509, 5.332, 21.786], [1.258, 10.259, 23.594], [10.048, 2.592, 19.338], [4.756, 10.258, 23.595], [1.254, 7.817, 23.548], [8.258, 5.005, 23.602], [4.619, 4.476, 16.891], [2.886, 2.71, 19.508], [6.507, 9.111, 23.175], [6.158, 4.459, 18.309], [1.257, 6.446, 22.078], [6.508, 0.078, 21.781], [3.004, 7.856, 21.592], [6.931, 7.165, 17.64], [10.056, 6.173, 18.083], [8.211, 9.532, 16.425], [4.783, 7.156, 19.876], [4.543, 8.547, 16.805], [10.031, 7.932, 11.879], [6.392, 8.751, 16.184], [3.042, 3.922, 13.519], [2.339, 2.35, 15.669], [9.219, 7.159, 15.223], [9.759, 8.662, 15.771], [3.389, 6.068, 13.48], [6.734, 1.656, 17.826], [9.37, 3.426, 15.833], [3.196, 9.712, 18.781], [0.326, 2.427, 14.702], [2.515, 7.88, 15.15], [4.078, 1.721, 14.433], [4.034, 2.585, 12.905], [3.448, 4.428, 18.73], [7.538, 5.876, 14.266], [9.993, 0.977, 18.02], [4.583, 0.4, 17.62]]}, "notes_on_the_results": {"known_limit": "Where our DFT code holds a lanthanide's 4f shell in the core, it uses pslibrary's PAW files with an added f projector. That projector was set by agreement with VASP, so a repeat in VASP isn't wholly independent. "}, "run_times": ["melt and quench of 2 cells with the learned potential PET-MAD, 64 runs (166 atoms): 2,446 to 5,198 s each on 4 vCPUs (AMD EPYC, Intel Xeon).", "r²SCAN relaxation in our DFT code, 127 runs (166 atoms): 114 to 1,018 s each on 16 vCPUs (AMD EPYC, Intel Xeon).", "HSE06 single point in our DFT code, 4 runs (166 atoms): 541 to 1,932 s each on 16 vCPUs (AMD EPYC, Intel Xeon)."]}